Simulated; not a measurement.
{"formula": "Ca2MgZn3Sn4", "space_group": "P-4m2", "property": "Bader charges", "method": {"name": "r²SCAN, with Bader's analysis of the density", "program": "our DFT code", "known_error": "In our tests on over 100 crystals, our DFT code's and VASP's mean charges of an element differed by 0.01 e in the median, and by about 0.3 e at most, in perchlorates, where our DFT code's match a calculation with all the electrons."}, "notes": ["Sites are numbered by element in the order of the structure's list, and are given only where an element's atoms differ by 0.05 e or more.", "A Bader charge is not an oxidation state: in a salt it's usually smaller, and in an alloy it also counts how the atoms share the space.", "Our own script averages the atoms' charges, and gives any maximum of the density on a bond between two like atoms of a non-metal or metalloid to those atoms.", "Electrons between the atoms, as in an electride, count as an atom's unless the density has a maximum there.", "The values leave out spin–orbit coupling.", "The remaining notes are on the crystal's structure and ground state.", "r²SCAN puts grey tin, the reference for Sn, about 0.1 eV per atom too far below white tin, the metal (against the real difference in Mehl et al., arXiv:2010.07168). So a metal's formation energy can be about 0.1 eV too high for each Sn atom, as our fit to measured intermetallics also finds, with a wide scatter. That changes its energy above the hull only where elemental Sn is a competing phase."], "values": {"mean_charges_e": {"Ca": 1.43, "Mg": 1.52, "Zn": -0.16, "Sn": -0.97}, "charges_of_unlike_sites_e": {"Zn1": -0.09, "Zn2": -0.2, "Sn1": -0.42, "Sn2": -0.41, "Sn3": -1.54}, "mean_basin_volumes_Å3": {"Ca": 16.3, "Mg": 7.2, "Zn": 20.2, "Sn": 35.1}}, "structure": {"cell": {"a": 4.563, "c": 11.571}, "sites": [["Ca", "2g", 0, 0.5, 0.2551], ["Mg", "1a", 0, 0, 0], ["Zn", "1b", 0.5, 0.5, 0], ["Zn", "2g", 0, 0.5, 0.6357], ["Sn", "1c", 0.5, 0.5, 0.5], ["Sn", "1d", 0, 0, 0.5], ["Sn", "2g", 0, 0.5, 0.8571]], "relaxed_in": "r²SCAN", "starting_structure": "a calculated one from the Alexandria database"}, "ground_state": {"method": "r²SCAN", "program": "our DFT code", "energy_above_hull_meV_per_atom": 54, "magnetic_order": "none"}, "run_times": {"this_property": ["Our DFT code, r²SCAN single point with Bader charges (10 atoms, 384 k-points): 48 s on 4 vCPUs (AMD EPYC)."]}}